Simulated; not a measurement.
{"formula": "Cd(C2H6OS)2(SCN)2", "space_group": "P-1", "property": "infrared spectrum", "method": {"name": "r²SCAN+rVV10, from the harmonic vibrations at Γ and the Born charges, with the response to a field in r²SCAN", "program": "dft", "known_error": "In our tests of r²SCAN on 200 measured infrared and Raman lines of 41 crystals, half of the frequencies were within 1.6% and nine in ten within 7%, soft ones worst, but no intensity was compared with a measurement."}, "notes": ["By symmetry, the optical modes are 39Ag, seen in Raman spectra alone; and 39Au, seen in infrared spectra alone.", "Only a few kinds of bond are examined in naming a mode's motion, so it may also stretch others.", "The lines are at their harmonic, transverse frequencies. Stability away from Γ wasn't calculated. Intensities are areas, averaged over directions and for a mole of the formula as it's written. A relative one has the largest as 100, and is null where symmetry forbids the line. Only the main shares of the kinetic energy are given.", "Harmonic stretches of bonds to H lie several per cent above the real ones.", "The remaining notes are on the crystal's structure and ground state.", "The gap in r²SCAN+rVV10 is typically 20 to 30% too narrow, by our tests."], "caution": "Some of these results are doubtful; see the notes after them.", "values": {"infrared_active_lines": 39, "strongest_line_cm-1": 2133, "its_intensity_km_per_mol": 2134, "total_intensity_km_per_mol": 4226, "highest_polar_longitudinal_frequency_cm-1": 3153, "lines": [{"frequency_cm-1": 40, "symmetry": "Ag", "relative_intensity": null, "raman_active": true, "kinetic_energy": "S 40%, C 32%"}, {"frequency_cm-1": 46, "symmetry": "Au", "relative_intensity": 0, "raman_active": false, "kinetic_energy": "C 33%, S 33%, Cd 15%"}, {"frequency_cm-1": 61, "symmetry": "Ag", "relative_intensity": null, "raman_active": true, "kinetic_energy": "S 75%"}, {"frequency_cm-1": 70, "symmetry": "Ag", "relative_intensity": null, "raman_active": true, "kinetic_energy": "C 32%, N 20%, O 19%", "motion": "turns C₂H₆OS groups"}, {"frequency_cm-1": 72, "symmetry": "Au", "relative_intensity": 0, "raman_active": false, "kinetic_energy": "S 53%"}, {"frequency_cm-1": 81, "symmetry": "Au", "relative_intensity": 0, "raman_active": false, "kinetic_energy": "Cd 36%, C 27%, S 25%"}, {"frequency_cm-1": 96, "symmetry": "Ag", "relative_intensity": null, "raman_active": true, "kinetic_energy": "C 54%, H 21%"}, {"frequency_cm-1": 97, "symmetry": "Au", "relative_intensity": 0, "raman_active": false, "kinetic_energy": "C 32%, S 22%, Cd 18%"}, {"frequency_cm-1": 100, "symmetry": "Ag", "relative_intensity": null, "raman_active": true, "kinetic_energy": "S 42%, C 29%"}, {"frequency_cm-1": 103, "symmetry": "Au", "relative_intensity": 2, "raman_active": false, "kinetic_energy": "N 33%, S 23%, C 22%"}, {"frequency_cm-1": 111, "symmetry": "Au", "relative_intensity": 3, "raman_active": false, "kinetic_energy": "N 23%, C 21%, Cd 19%"}, {"frequency_cm-1": 112, "symmetry": "Ag", "relative_intensity": null, "raman_active": true, "kinetic_energy": "S 45%, O 23%, C 19%"}, {"frequency_cm-1": 120, "symmetry": "Ag", "relative_intensity": null, "raman_active": true, "kinetic_energy": "S 55%, C 30%"}, {"frequency_cm-1": 130, "symmetry": "Au", "relative_intensity": 3, "raman_active": false, "kinetic_energy": "C 28%, Cd 26%, N 16%"}, {"frequency_cm-1": 144, "symmetry": "Au", "relative_intensity": 6, "raman_active": false, "kinetic_energy": "C 26%, S 21%, N 21%"}, {"frequency_cm-1": 148, "symmetry": "Ag", "relative_intensity": null, "raman_active": true, "kinetic_energy": "S 34%, C 26%, N 25%"}, {"frequency_cm-1": 155, "symmetry": "Ag", "relative_intensity": null, "raman_active": true, "kinetic_energy": "N 56%, S 31%", "motion": "turns SCN groups"}, {"frequency_cm-1": 167, "symmetry": "Ag", "relative_intensity": null, "raman_active": true, "kinetic_energy": "C 30%, O 25%, N 22%"}, {"frequency_cm-1": 183, "symmetry": "Au", "relative_intensity": 1, "raman_active": false, "kinetic_energy": "C 28%, H 21%, Cd 20%"}, {"frequency_cm-1": 189, "symmetry": "Au", "relative_intensity": 1, "raman_active": false, "kinetic_energy": "S 62%, Cd 20%"}, {"frequency_cm-1": 210, "symmetry": "Ag", "relative_intensity": null, "raman_active": true, "kinetic_energy": "H 35%, S 28%, C 20%"}, {"frequency_cm-1": 218, "symmetry": "Au", "relative_intensity": 7, "raman_active": false, "kinetic_energy": "N 28%, Cd 26%, S 24%"}, {"frequency_cm-1": 236, "symmetry": "Ag", "relative_intensity": null, "raman_active": true, "kinetic_energy": "H 65%", "motion": "bends C₂H₆OS groups"}, {"frequency_cm-1": 254, "symmetry": "Au", "relative_intensity": 1, "raman_active": false, "kinetic_energy": "H 76%", "motion": "bends C₂H₆OS groups"}, {"frequency_cm-1": 281, "symmetry": "Au", "relative_intensity": 0, "raman_active": false, "kinetic_energy": "H 92%", "motion": "bends C₂H₆OS groups"}, {"frequency_cm-1": 293, "symmetry": "Ag", "relative_intensity": null, "raman_active": true, "kinetic_energy": "H 95%", "motion": "bends C₂H₆OS groups"}, {"frequency_cm-1": 316, "symmetry": "Au", "relative_intensity": 1, "raman_active": false, "kinetic_energy": "C 39%, H 33%, O 17%", "motion": "bends C₂H₆OS groups"}, {"frequency_cm-1": 317, "symmetry": "Ag", "relative_intensity": null, "raman_active": true, "kinetic_energy": "C 35%, H 28%, O 26%", "motion": "bends C₂H₆OS groups"}, {"frequency_cm-1": 335, "symmetry": "Au", "relative_intensity": 1, "raman_active": false, "kinetic_energy": "O 33%, C 28%, H 24%", "motion": "bends C₂H₆OS groups"}, {"frequency_cm-1": 338, "symmetry": "Ag", "relative_intensity": null, "raman_active": true, "kinetic_energy": "C 31%, O 29%, H 25%", "motion": "bends C₂H₆OS groups"}, {"frequency_cm-1": 413, "symmetry": "Au", "relative_intensity": 4, "raman_active": false, "kinetic_energy": "O 47%, S 22%, H 21%", "motion": "bends C₂H₆OS groups"}, {"frequency_cm-1": 415, "symmetry": "Ag", "relative_intensity": null, "raman_active": true, "kinetic_energy": "O 45%, S 22%, H 22%", "motion": "bends C₂H₆OS groups"}, {"frequency_cm-1": 469, "symmetry": "Ag", "relative_intensity": null, "raman_active": true, "kinetic_energy": "C 73%, N 22%", "motion": "bends SCN groups"}, {"frequency_cm-1": 470, "symmetry": "Au", "relative_intensity": 0, "raman_active": false, "kinetic_energy": "C 73%, N 23%", "motion": "bends SCN groups"}, {"frequency_cm-1": 479, "symmetry": "Au", "relative_intensity": 0, "raman_active": false, "kinetic_energy": "C 74%, N 19%", "motion": "bends SCN groups"}, {"frequency_cm-1": 488, "symmetry": "Ag", "relative_intensity": null, "raman_active": true, "kinetic_energy": "C 74%, N 19%", "motion": "bends SCN groups"}, {"frequency_cm-1": 678, "symmetry": "Au", "relative_intensity": 0, "raman_active": false, "kinetic_energy": "C 61%, S 22%", "motion": "stretches C–S symmetrically"}, {"frequency_cm-1": 681, "symmetry": "Ag", "relative_intensity": null, "raman_active": true, "kinetic_energy": "C 61%, S 22%", "motion": "stretches C–S symmetrically"}, {"frequency_cm-1": 704, "symmetry": "Au", "relative_intensity": 1, "raman_active": false, "kinetic_energy": "C 52%, S 31%, H 17%", "motion": "stretches C–S antisymmetrically"}, {"frequency_cm-1": 709, "symmetry": "Ag", "relative_intensity": null, "raman_active": true, "kinetic_energy": "C 53%, S 30%, H 17%", "motion": "stretches C–S antisymmetrically"}, {"frequency_cm-1": 817, "symmetry": "Au", "relative_intensity": 0, "raman_active": false, "kinetic_energy": "S 40%, N 39%, C 21%", "motion": "stretches C–S"}, {"frequency_cm-1": 818, "symmetry": "Ag", "relative_intensity": null, "raman_active": true, "kinetic_energy": "S 40%, N 39%, C 21%", "motion": "stretches C–S"}, {"frequency_cm-1": 909, "symmetry": "Ag", "relative_intensity": null, "raman_active": true, "kinetic_energy": "H 81%", "motion": "bends C₂H₆OS groups"}, {"frequency_cm-1": 910, "symmetry": "Au", "relative_intensity": 0, "raman_active": false, "kinetic_energy": "H 82%", "motion": "bends C₂H₆OS groups"}, {"frequency_cm-1": 949, "symmetry": "Au", "relative_intensity": 0, "raman_active": false, "kinetic_energy": "H 72%, C 22%", "motion": "bends C₂H₆OS groups"}, {"frequency_cm-1": 951, "symmetry": "Ag", "relative_intensity": null, "raman_active": true, "kinetic_energy": "H 70%, C 21%", "motion": "bends C₂H₆OS groups"}, {"frequency_cm-1": 969, "symmetry": "Au", "relative_intensity": 16, "raman_active": false, "kinetic_energy": "O 45%, H 35%"}, {"frequency_cm-1": 972, "symmetry": "Ag", "relative_intensity": null, "raman_active": true, "kinetic_energy": "O 50%, H 29%", "motion": "stretches S–O"}, {"frequency_cm-1": 1006, "symmetry": "Ag", "relative_intensity": null, "raman_active": true, "kinetic_energy": "H 46%, S 24%, O 17%", "motion": "bends C₂H₆OS groups"}, {"frequency_cm-1": 1007, "symmetry": "Au", "relative_intensity": 29, "raman_active": false, "kinetic_energy": "H 36%, S 29%, O 25%"}, {"frequency_cm-1": 1046, "symmetry": "Au", "relative_intensity": 4, "raman_active": false, "kinetic_energy": "H 72%, C 22%", "motion": "bends C₂H₆OS groups"}, {"frequency_cm-1": 1048, "symmetry": "Ag", "relative_intensity": null, "raman_active": true, "kinetic_energy": "H 70%, C 21%", "motion": "bends C₂H₆OS groups"}, {"frequency_cm-1": 1309, "symmetry": "Au", "relative_intensity": 1, "raman_active": false, "kinetic_energy": "H 84%, C 16%", "motion": "bends C₂H₆OS groups"}, {"frequency_cm-1": 1311, "symmetry": "Ag", "relative_intensity": null, "raman_active": true, "kinetic_energy": "H 84%, C 16%", "motion": "bends C₂H₆OS groups"}, {"frequency_cm-1": 1323, "symmetry": "Au", "relative_intensity": 2, "raman_active": false, "kinetic_energy": "H 84%, C 16%", "motion": "bends C₂H₆OS groups"}, {"frequency_cm-1": 1334, "symmetry": "Ag", "relative_intensity": null, "raman_active": true, "kinetic_energy": "H 84%, C 15%", "motion": "bends C₂H₆OS groups"}, {"frequency_cm-1": 1424, "symmetry": "Ag", "relative_intensity": null, "raman_active": true, "kinetic_energy": "H 96%", "motion": "bends C₂H₆OS groups"}, {"frequency_cm-1": 1425, "symmetry": "Au", "relative_intensity": 1, "raman_active": false, "kinetic_energy": "H 96%", "motion": "bends C₂H₆OS groups"}, {"frequency_cm-1": 1427, "symmetry": "Ag", "relative_intensity": null, "raman_active": true, "kinetic_energy": "H 96%", "motion": "bends C₂H₆OS groups"}, {"frequency_cm-1": 1440, "symmetry": "Au", "relative_intensity": 3, "raman_active": false, "kinetic_energy": "H 96%", "motion": "bends C₂H₆OS groups"}, {"frequency_cm-1": 1441, "symmetry": "Au", "relative_intensity": 0, "raman_active": false, "kinetic_energy": "H 96%", "motion": "bends C₂H₆OS groups"}, {"frequency_cm-1": 1442, "symmetry": "Ag", "relative_intensity": null, "raman_active": true, "kinetic_energy": "H 96%", "motion": "bends C₂H₆OS groups"}, {"frequency_cm-1": 1447, "symmetry": "Au", "relative_intensity": 0, "raman_active": false, "kinetic_energy": "H 96%", "motion": "bends C₂H₆OS groups"}, {"frequency_cm-1": 1454, "symmetry": "Ag", "relative_intensity": null, "raman_active": true, "kinetic_energy": "H 96%", "motion": "bends C₂H₆OS groups"}, {"frequency_cm-1": 2132, "symmetry": "Ag", "relative_intensity": null, "raman_active": true, "kinetic_energy": "C 60%, N 39%", "motion": "stretches C–N"}, {"frequency_cm-1": 2133, "symmetry": "Au", "relative_intensity": 100, "raman_active": false, "kinetic_energy": "C 60%, N 40%", "motion": "stretches C–N"}, {"frequency_cm-1": 3022, "symmetry": "Ag", "relative_intensity": null, "raman_active": true, "kinetic_energy": "H 98%", "motion": "stretches C–H symmetrically"}, {"frequency_cm-1": 3023, "symmetry": "Au", "relative_intensity": 0, "raman_active": false, "kinetic_energy": "H 98%", "motion": "stretches C–H symmetrically"}, {"frequency_cm-1": 3027, "symmetry": "Au", "relative_intensity": 0, "raman_active": false, "kinetic_energy": "H 98%", "motion": "stretches C–H symmetrically"}, {"frequency_cm-1": 3027, "symmetry": "Ag", "relative_intensity": null, "raman_active": true, "kinetic_energy": "H 98%", "motion": "stretches C–H symmetrically"}, {"frequency_cm-1": 3126, "symmetry": "Au", "relative_intensity": 0, "raman_active": false, "kinetic_energy": "H 90%", "motion": "stretches C–H antisymmetrically"}, {"frequency_cm-1": 3127, "symmetry": "Ag", "relative_intensity": null, "raman_active": true, "kinetic_energy": "H 90%", "motion": "stretches C–H antisymmetrically"}, {"frequency_cm-1": 3135, "symmetry": "Au", "relative_intensity": 2, "raman_active": false, "kinetic_energy": "H 90%", "motion": "stretches C–H antisymmetrically"}, {"frequency_cm-1": 3137, "symmetry": "Ag", "relative_intensity": null, "raman_active": true, "kinetic_energy": "H 90%", "motion": "stretches C–H antisymmetrically"}, {"frequency_cm-1": 3143, "symmetry": "Au", "relative_intensity": 0, "raman_active": false, "kinetic_energy": "H 90%", "motion": "stretches C–H antisymmetrically"}, {"frequency_cm-1": 3144, "symmetry": "Ag", "relative_intensity": null, "raman_active": true, "kinetic_energy": "H 90%", "motion": "stretches C–H antisymmetrically"}, {"frequency_cm-1": 3153, "symmetry": "Au", "relative_intensity": 2, "raman_active": false, "kinetic_energy": "H 90%", "motion": "stretches C–H antisymmetrically"}, {"frequency_cm-1": 3154, "symmetry": "Ag", "relative_intensity": null, "raman_active": true, "kinetic_energy": "H 90%", "motion": "stretches C–H antisymmetrically"}]}, "structure": {"cell": {"a": 5.837, "b": 7.786, "c": 8.081, "alpha": 112.37, "beta": 103.79, "gamma": 95.83}, "sites": [["N", "2i", 0.2532, 0.8104, 0.897], ["H", "2i", 0.0358, 0.7978, 0.5293], ["H", "2i", 0.1573, 0.435, 0.5891], ["H", "2i", 0.1198, 0.6043, 0.3608], ["H", "2i", 0.3203, 0.0752, 0.5406], ["H", "2i", 0.5257, 0.3003, 0.6869], ["H", "2i", 0.51, 0.1205, 0.772], ["Cd", "1a", 0, 0, 0], ["C", "2i", 0.0281, 0.332, 0.6006], ["C", "2i", 0.4078, 0.1806, 0.6843], ["C", "2i", 0.4116, 0.7742, 0.8327], ["O", "2i", -0.0069, 0.8984, 0.2345], ["S", "2i", 0.181, 0.2736, 0.7857], ["S", "2i", 0.3739, 0.284, 0.2615]], "relaxed_in": "r²SCAN+rVV10", "starting_structure": "a measured one from the Crystallography Open Database"}, "ground_state": {"method": "r²SCAN+rVV10", "program": "dft", "energy_above_hull_meV_per_atom": 238, "magnetic_order": "none"}, "notes_on_the_results": {"notes": ["The Born charges, as means over directions and each element's atoms, are −1.28 for N, 0.09 for H, 2.68 for Cd, 0.12 for C, −1.32 for O and 0.19 for S. A line's dipole needn't follow from the mean Born charges, since their principal values run from −2.64 to −0.56 for N, from 2.19 to 3.40 for Cd, from −0.37 to 2.62 for C, from −2.30 to −0.73 for O and from −1.59 to 2.02 for S.", "The lowest vibration at Γ, at 40 cm⁻¹, is too near zero to tell whether the crystal would distort.", "The remaining notes are on the crystal's structure and ground state.", "Its volume ends 6% smaller than in the measured structure from which it began. The calculation leaves out thermal and zero-point expansion."]}, "run_times": {"this_property": ["r²SCAN+rVV10 finite-difference Γ-point phonons with their ground state (27 atoms, 36 k-points): 5.2 min on 16 vCPUs (AMD EPYC).", "r²SCAN DFPT permittivity and Born charges with their ground state (27 atoms, 36 k-points, further k-points of its own for the field's response): 19 s on 16 vCPUs (AMD EPYC).", "Together these used 89 vCPU-minutes."]}}